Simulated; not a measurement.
{"formula": "YAg3Ni4O12", "space_group": "Im-3", "property": "magnetic ground state among collinear orders", "method": {"name": "r²SCAN+U (U = 2.4 eV on Ni)", "program": "dft", "known_error": "On oxides and halides with a U in our tests, it told rightly whether a magnet has a net moment or is an antiferromagnet in 158 of 184, missed measured ordered moments by 0.3 μB on average, and gave an order to 10 of 11 that really have none. Its competing phases and elements may have used any of our builds. Put on one zero, their energies agreed within 0.13 meV per atom in nine of ten, but about one magnetic run in fifty ended in another state."}, "notes": ["The moments are spins alone, and a site's is that within a sphere whose radius is about 0.4 of its atom's shortest bond.", "The polarisation is averaged over about 0.1 eV."], "caution": "Some of these results are doubtful; see the notes after them.", "values": {"magnetic_order": "ferromagnetic", "kind_of_order_is_decided_in_this_method": true, "net_moment_μB_per_formula_unit": 4.0, "magnetisation_T": 0.23, "site_moments_μB": {"Ni": 1.17, "O": -0.07}, "spin_polarisation_at_fermi_level_percent": 100, "whole_band_gap_of_the_insulating_spin_eV": 1.71, "list_of_orders": [{"order": "parallel spins", "energy_meV_per_magnetic_atom": 0}, {"order": "spins opposed in 1/6 of the Ni–Ni pairs at 3.69 Å and 1/3 at 5.21 Å", "energy_meV_per_magnetic_atom": 38}, {"order": "spins opposed in 1/3 of the Ni–Ni pairs at 3.69 Å and half at 5.21 Å", "energy_meV_per_magnetic_atom": 78}, {"order": "spins opposed in 1/3 of the Ni–Ni pairs at 3.69 Å and 2/3 at 5.21 Å", "energy_meV_per_magnetic_atom": 106}, {"order": "spins opposed in all of the Ni–Ni pairs at 3.69 Å and none at 5.21 Å", "energy_meV_per_magnetic_atom": 373}]}, "structure": {"cell": {"a": 7.373}, "sites": [["Ag", "6b", 0, 0.5, 0.5], ["Y", "2a", 0, 0, 0], ["Ni", "8c", 0.25, 0.25, 0.25], ["O", "24g", 0, 0.1782, 0.2931]], "relaxed_in": "r²SCAN+U (U = 2.4 eV on Ni)", "starting_structure": "a calculated one from the Open Quantum Materials Database"}, "ground_state": {"method": "r²SCAN+U", "program": "dft", "energy_above_hull_meV_per_atom": 0}, "notes_on_the_results": {"notes": ["By their coarse meshes of k-points, the list's energies can be several meV off.", "The pairs that O bridges at over 140° are Ni–O–Ni at 3.69 Å (143°).", "This is the lowest state found from 12 collinear starts. The list's distances and energies, per Ni, are from rougher runs with fewer k-points, on the structure relaxed from parallel spins. With the two compared states relaxed and with the full k-points, the best other state lies 36 meV per Ni higher. The best other state turns over less often than the simplest orders do, as with two layers up and two down, or unevenly, as with one spin in four. Against parallel spins, the lowest of the simplest lies at +104 meV per Ni with the full k-points. The list leaves out further states, from +174 up.", "The Ni ions lie on a symmetry axis and, by a rough count from the net moment, may have their d level partly filled, and no run started from a Jahn–Teller distortion that alternates from ion to ion. So r²SCAN+U could have missed a gap that needs such a distortion, or an order of the orbitals or charges.", "The electrons with a U may settle in several states, and this is the lowest that a search found in this cell.", "It is a half-metal, with its gap in the minority spin.", "The crystal comes out as a metal with its U, which suits insulators: a U favours moments, and an order of charges or orbitals that would open a gap can be missed."]}}